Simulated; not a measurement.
{"material": "Al0.75Sc0.25N with Mg on 2.08% of the cation sites and Zr on 2.08% of the cation sites, stress-free", "series": ["Al0.75Sc0.25N with 1 Mg on cation sites and 1 X on cation sites, in a cell of 48 formula units, stress-free: the element X changes", "Al0.75Sc0.25N with 1 X on cation sites and 1 Zr on cation sites, in a cell of 48 formula units, stress-free: the element X changes", "Al0.75Sc0.25N with n Mg on cation sites and n Zr on cation sites, in a cell of 48 formula units, stress-free: the number n changes"], "method": "Plane-wave PAW DFT in our DFT code, with static nuclei, in a neutral periodic cell of 48 formula units, Al34Sc12ZrMgN48. Structures were searched with the learned potential PET-MAD, which also proposed the steps, and relaxed on r²SCAN+rVV10's forces at the k-point (¼, ¼, ¼). Values in r²SCAN, PBEsol and LDA are each relaxed again in that functional, on its own lattice, and HSE06's are single points on the r²SCAN+rVV10 structures. Energies, gaps and charges are taken on four k-points that include Γ, after a search for lower electronic states, which also tries spin in the main method, and in the others if the gap is narrow. A gap is between the last filled and the first empty level there, a defect's included. The smooth cutoff is centred at 570 eV, or 510 eV in HSE06. The cell's size and c/a are free, and it keeps its hexagonal or cubic shape. The cations are in one fixed quasi-random arrangement. Coordinations are Hoppe's effective ones, with their weighted bond lengths. The layered structure is the wurtzite's own cell, relaxed with each column's mean buckling held at zero, so it needn't be a minimum. Rock salt and zinc blende have a quasi-random arrangement of their own. Two cells' levels are lined up by the mean electrostatic potential at their N atoms. There is no vibrational, surface or interface energy.", "known_errors": ["The checks against measurements give mean differences, for r²SCAN+rVV10 unless another method is named. Our marks were set beforehand. A value's is in brackets, and changes between compositions or stresses have to be within 50% of their size, with 80% going the right way.", "The lattice constant a, against AlScN and GaScN films: 0.8% off on 13 values (mark 1%); the changes are 31% off; 9 of 9 go the right way. This met our marks.", "The ratio c/a, against AlScN, AlBN, GaScN and ZnMgO films: 0.9% off on 20 values (mark 1.5%); the changes are 33% off; 12 of 12 go the right way. This met our marks.", "The HSE06 gap, against AlScN, AlBN, AlYN and ZnMgO films: 12% off on 13 values (mark 10%); the changes are 39% off; 7 of 8 go the right way. This missed our marks.", "The dopant's share past which rock salt is lower than wurtzite, against where it first appears in films: 33% off on 4 values (mark 25%). This missed our marks. It's 49% against 35 to 40% in AlScN, 37% against 58% in ZnMgO, and 19% against 30% in AlCrN.", "Other dopants weren't checked, nor the effects of vacancies or strain.", "VASP's r²SCAN+rVV10 differs by 1% on 7 energies (of 339 meV per formula unit on average).", "In undoped crystals, on 33 energies (of 350 meV per formula unit on average), the differences from the RPA are 3% for r²SCAN+rVV10, 5% for r²SCAN, 9% for PBEsol, 6% for LDA and 4% for HSE06.", "A doped cell's stress-free phases are searched twice, the second time harder. So a lower form may remain.", "Another quasi-random arrangement of the dopants changed 36 energies between phases by 5% on average, and 27 meV per formula unit at most."], "energy_over_the_wurtzite_phase_meV_per_formula_unit": {"layered hexagonal (held flat)": {"r²SCAN+rVV10": 104.0, "r²SCAN": 114.5, "PBEsol": 66.8, "LDA": 58.6, "HSE06": 101.1, "methods_agree_on_the_sign": "yes"}, "rock salt": {"r²SCAN+rVV10": 149.7, "r²SCAN": 194.6, "PBEsol": 67.6, "LDA": 46.7, "HSE06": 152.8, "methods_agree_on_the_sign": "yes"}, "zinc blende": {"r²SCAN+rVV10": 111.3, "r²SCAN": 110.3, "PBEsol": 103.7, "LDA": 107.4, "HSE06": 115.0, "methods_agree_on_the_sign": "yes"}}, "lowest_of_these": {"r²SCAN+rVV10": "wurtzite", "r²SCAN": "wurtzite", "PBEsol": "wurtzite", "LDA": "wurtzite", "HSE06": "wurtzite"}, "changes": {"from": "AlN with Sc on 25% of the cation sites, stress-free", "the layered hexagonal (held flat) phase's energy over the wurtzite phase's, in meV per formula unit": {"r²SCAN+rVV10": -7.6, "r²SCAN": -7.8, "PBEsol": -8.0, "LDA": -7.8, "HSE06": -8.6, "methods_agree_on_the_sign": "yes"}, "the rock salt phase's energy over the wurtzite phase's, in meV per formula unit": {"r²SCAN+rVV10": -8.0, "r²SCAN": -7.8, "PBEsol": -6.9, "LDA": -6.7, "HSE06": -7.5, "methods_agree_on_the_sign": "yes"}, "the zinc blende phase's energy over the wurtzite phase's, in meV per formula unit": {"r²SCAN+rVV10": 11.5, "r²SCAN": 11.4, "PBEsol": 10.3, "LDA": 10.9, "HSE06": 11.3, "methods_agree_on_the_sign": "yes"}, "the wurtzite phase's gap, in eV": {"r²SCAN+rVV10": -0.1, "r²SCAN": -0.12, "PBEsol": -0.08, "LDA": -0.08, "HSE06": -0.1, "methods_agree_on_the_sign": "yes"}, "the wurtzite phase's last filled and first empty levels, in eV": {"HSE06": [0.13, 0.03]}}, "phases": {"wurtzite": {"search": "PET-MAD relaxed 51 starts, of which 51 kept this phase, and r²SCAN+rVV10 refined 2.", "r²SCAN+rVV10": {"a_A": 3.236, "c_A": 5.01, "c_over_a": 1.549, "mean_u": 0.3917, "least_and_most_buckling_of_a_column_A": [0.33, 0.63], "volume_per_cation_site_A3": 22.72, "by_element": {"Al": {"coordination": 4.0, "bond_A": 1.902, "bader_charge_e": 2.49}, "Sc": {"coordination": 4.0, "bond_A": 2.076, "bader_charge_e": 1.89}, "Mg": {"coordination": 4.0, "bond_A": 2.052, "bader_charge_e": 1.69}, "Zr": {"coordination": 4.0, "bond_A": 2.073, "bader_charge_e": 2.32}, "N": {"coordination": 3.8, "bond_A": 1.935, "bader_charge_e": -2.32}}}, "r²SCAN": {"a_A": 3.239, "c_A": 5.024}, "PBEsol": {"a_A": 3.242, "c_A": 5.0}, "LDA": {"a_A": 3.218, "c_A": 4.95}, "gap_eV": {"r²SCAN+rVV10": 3.83, "r²SCAN": 3.85, "PBEsol": 3.35, "LDA": 3.32, "HSE06": 4.71}}, "layered hexagonal (held flat)": {"r²SCAN+rVV10": {"a_A": 3.407, "c_A": 4.277, "c_over_a": 1.255, "mean_u": 0.5, "least_and_most_buckling_of_a_column_A": [0.0, 0.0], "volume_per_cation_site_A3": 21.5, "by_element": {"Al": {"coordination": 4.5, "bond_A": 1.969, "bader_charge_e": 2.51}, "Sc": {"coordination": 4.9, "bond_A": 2.106, "bader_charge_e": 1.88}, "Mg": {"coordination": 4.7, "bond_A": 2.079, "bader_charge_e": 1.7}, "Zr": {"coordination": 4.9, "bond_A": 2.093, "bader_charge_e": 2.34}, "N": {"coordination": 4.5, "bond_A": 2.002, "bader_charge_e": -2.33}}}, "r²SCAN": {"a_A": 3.411, "c_A": 4.284}, "PBEsol": {"a_A": 3.414, "c_A": 4.268}, "LDA": {"a_A": 3.387, "c_A": 4.228}, "gap_eV": {"r²SCAN+rVV10": 2.21, "r²SCAN": 2.23, "PBEsol": 1.79, "LDA": 1.75, "HSE06": 3.05}, "last_filled_and_first_empty_levels'_shifts_from_the_wurtzite_phase_eV": {"HSE06": [1.22, -0.44]}}, "rock salt": {"search": "PET-MAD relaxed 51 starts, of which 51 kept this phase, and r²SCAN+rVV10 refined 2.", "r²SCAN+rVV10": {"a_A": 4.191, "volume_per_cation_site_A3": 18.41, "by_element": {"Al": {"coordination": 5.9, "bond_A": 2.062, "bader_charge_e": 2.53}, "Sc": {"coordination": 5.9, "bond_A": 2.156, "bader_charge_e": 1.89}, "Mg": {"coordination": 5.8, "bond_A": 2.141, "bader_charge_e": 1.71}, "Zr": {"coordination": 5.9, "bond_A": 2.142, "bader_charge_e": 2.38}, "N": {"coordination": 5.8, "bond_A": 2.085, "bader_charge_e": -2.35}}}, "r²SCAN": {"a_A": 4.197}, "PBEsol": {"a_A": 4.192}, "LDA": {"a_A": 4.157}, "gap_eV": {"r²SCAN+rVV10": 1.94, "r²SCAN": 1.97, "PBEsol": 1.46, "LDA": 1.4, "HSE06": 2.73}, "last_filled_and_first_empty_levels'_shifts_from_the_wurtzite_phase_eV": {"HSE06": [1.0, -0.99]}}, "zinc blende": {"search": "PET-MAD relaxed 51 starts, of which 51 kept this phase, and r²SCAN+rVV10 refined 2.", "r²SCAN+rVV10": {"a_A": 4.509, "volume_per_cation_site_A3": 22.93, "by_element": {"Al": {"coordination": 4.0, "bond_A": 1.908, "bader_charge_e": 2.48}, "Sc": {"coordination": 4.0, "bond_A": 2.067, "bader_charge_e": 1.86}, "Mg": {"coordination": 4.0, "bond_A": 2.052, "bader_charge_e": 1.68}, "Zr": {"coordination": 4.0, "bond_A": 2.06, "bader_charge_e": 2.27}, "N": {"coordination": 3.8, "bond_A": 1.941, "bader_charge_e": -2.31}}}, "r²SCAN": {"a_A": 4.516}, "PBEsol": {"a_A": 4.513}, "LDA": {"a_A": 4.476}, "gap_eV": {"r²SCAN+rVV10": 3.01, "r²SCAN": 3.04, "PBEsol": 2.55, "LDA": 2.56, "HSE06": 3.75}, "last_filled_and_first_empty_levels'_shifts_from_the_wurtzite_phase_eV": {"HSE06": [0.03, -0.93]}}}, "r²SCAN+rVV10_structure_of_the_wurtzite_phase": {"cell_A": [[9.707, 0.0, 0.0], [0.0, 11.209, 0.0], [0.0, 0.0, 10.021]], "fractional_positions": {"Al": "0.9986 0.0032 0.0016; 0.1616 0.2513 0.0027; 0.0004 0.1625 0.2509; 0.1614 0.4096 0.2481; 0.9944 0.0000 0.5017; 0.1529 0.2538 0.5013; 0.9974 0.1619 0.7533; 0.1628 0.4155 0.7550; 0.0009 0.4985 0.0029; 0.1578 0.9202 0.2563; 0.0001 0.5030 0.5017; 0.1558 0.7534 0.5076; 0.9933 0.6700 0.7489; 0.1608 0.9209 0.7482; 0.3306 0.1738 0.2629; 0.5033 0.4101 0.2560; 0.5099 0.2491 0.4994; 0.3326 0.4962 0.0090; 0.5012 0.7487 0.9981; 0.5068 0.9217 0.2574; 0.5098 0.7521 0.5053; 0.5026 0.9141 0.7466; 0.8362 0.2454 0.0048; 0.6683 0.1612 0.2575; 0.6738 0.9964 0.5039; 0.8344 0.2420 0.5001; 0.6726 0.1577 0.7481; 0.6646 0.5034 0.0025; 0.8368 0.7501 0.0002; 0.8363 0.9199 0.2534; 0.6717 0.5051 0.5015; 0.8355 0.7507 0.5038; 0.6733 0.6767 0.7555; 0.8400 0.9154 0.7487", "Sc": "0.1578 0.7523 0.9893; 0.3302 0.0007 0.0072; 0.5033 0.2524 0.0017; 0.3326 0.9958 0.4824; 0.3280 0.1664 0.7339; 0.5002 0.4182 0.7428; 0.3313 0.6741 0.2439; 0.3278 0.4962 0.4833; 0.3334 0.6680 0.7404; 0.6731 0.9934 0.9943; 0.8360 0.4123 0.2504; 0.6691 0.6734 0.2418", "Mg": "0.0013 0.6706 0.2518", "Zr": "0.8374 0.4129 0.7419", "N": "0.9993 0.0031 0.1927; 0.1644 0.2455 0.1946; 0.9976 0.1630 0.4411; 0.1451 0.4103 0.4360; 0.9991 0.0028 0.6909; 0.1430 0.2577 0.6906; 0.9985 0.1685 0.9443; 0.1656 0.4161 0.9459; 0.0103 0.4953 0.1872; 0.1663 0.7676 0.1905; 0.9977 0.6652 0.4586; 0.1464 0.9118 0.4443; 0.0107 0.5073 0.6939; 0.1508 0.7585 0.7021; 0.9828 0.6545 0.9370; 0.1554 0.9296 0.9351; 0.3327 0.0059 0.2277; 0.5018 0.2449 0.2118; 0.3297 0.1856 0.4569; 0.5188 0.4126 0.4483; 0.3330 0.9855 0.6932; 0.5180 0.2417 0.6895; 0.3224 0.1751 0.9423; 0.5000 0.4286 0.9485; 0.3334 0.4834 0.2056; 0.4995 0.7691 0.1849; 0.3325 0.6834 0.4621; 0.5195 0.9107 0.4448; 0.3182 0.4902 0.6882; 0.5163 0.7545 0.6931; 0.3418 0.6579 0.9558; 0.4971 0.9059 0.9340; 0.6686 0.0017 0.2028; 0.8329 0.2344 0.1936; 0.6706 0.1613 0.4471; 0.8343 0.4135 0.4682; 0.6710 0.9952 0.6975; 0.8343 0.2331 0.6888; 0.6805 0.1696 0.9354; 0.8321 0.4130 0.9540; 0.6559 0.4935 0.1895; 0.8366 0.7661 0.1852; 0.6709 0.6668 0.4504; 0.8349 0.9157 0.4458; 0.6727 0.5173 0.6922; 0.8339 0.7537 0.6943; 0.6693 0.6681 0.9487; 0.8511 0.9094 0.9362"}}, "run_times": ["one phase's search with PET-MAD, and its r²SCAN+rVV10 relaxations in our DFT code, 6 runs (96 atoms): 95 to 191 s each on 8 vCPUs (AMD EPYC, AMD EPYC 9755, Intel Xeon).", "one route's r²SCAN+rVV10 relaxations and elastic bands in our DFT code, with starts and steps from PET-MAD (96 atoms): 799 s on 8 vCPUs (Intel Xeon 6975P-C).", "r²SCAN+rVV10 single points in our DFT code, with a search for lower electronic states and Bader charges (96 atoms): 701 s on 8 vCPUs (AMD EPYC 9755).", "the phases, bands and saddle relaxed again in r²SCAN, in our DFT code, with steps from PET-MAD (96 atoms): 478 s on 8 vCPUs (AMD EPYC 9755).", "r²SCAN single points in our DFT code, with a search for lower electronic states (96 atoms): 374 s on 8 vCPUs (AMD EPYC 9755).", "the phases, bands and saddle relaxed again in PBEsol, in our DFT code, with steps from PET-MAD (96 atoms): 368 s on 8 vCPUs (AMD EPYC 9755).", "PBEsol single points in our DFT code, with a search for lower electronic states (96 atoms): 71 s on 8 vCPUs (AMD EPYC 9755).", "the phases, bands and saddle relaxed again in LDA, in our DFT code, with steps from PET-MAD (96 atoms): 473 s on 8 vCPUs (AMD EPYC 9755).", "LDA single points in our DFT code, with a search for lower electronic states (96 atoms): 87 s on 8 vCPUs (AMD EPYC 9755).", "HSE06 single points in our DFT code, with a search for lower electronic states (96 atoms): 37 s on one H100."]}